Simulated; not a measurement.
{"material": "amorphous Ga₂Ge₂O₇ on 4H-SiC", "family": "amorphous insulators on GaN and silicon carbide", "design": {"channel": "4H-SiC", "host": "Ge", "guest": "Ga", "share": 0.5, "nitrogen": 0}, "what": "one cell of amorphous Ga₂Ge₂O₇", "formula": "Ga22Ge22O77", "method": "Quenched from the melt with the learned potential PET-MAD, which also gave the vibrations, and relaxed with its cell in r²SCAN (our DFT code). The gap with vibrations is from one snapshot, so its difference from the gap at rest is noisy. A gap is at Γ. It passes over one filled level for every 20 anions, and up to as many empty ones that are spread over fewer than ten atoms. The optical permittivity is from r²SCAN in VASP.", "check_against_measurements": {"summary": "Barriers for holes were compared with 18 photoemission values from three groups, mostly of simple oxides on GaN. A change of insulator within one group's values was 0.63 eV off, against 1.03 eV for predicting no change, but among the metal oxides alone it was hardly better than predicting no change. Barriers for electrons failed the same check (1.6 eV off, no better than no change), and oxynitrides, the interface's own dipole and the other properties are unchecked.", "properties": {"barrier for holes": {"bar": "missed, with an error in a change of 0.63 eV, where 0.5 was allowed and predicting no change gives 1.03", "least_change_taken_as_resolved": "0.65 eV"}}, "failed": {"barrier for electrons": "an error in a change of 1.63 eV, against a bar of 0.50 and 1.60 for predicting no change"}}, "known_limit": "Against 12 measured cases on GaN and SiC, ten of this method's conduction edges were within about 0.8 eV, as often high as low. MgO's was about 3 eV too low, and that of an oxide of Al and Ti 1.5 eV too high. So a change in the barrier for electrons between insulators was no better than predicting none.", "caveats": ["By our own rule, a cell is partly crystallised if its cations' strongest Bragg peak is over half a perfect crystal's. Glassy ones have 0.15 to 0.4 of it, and some lie between.", "The hybrid's gaps of these glasses can miss those of real films by about 2 eV either way. Silica's is 9.9 eV against a measured 8.9 (Afanas'ev and Stesmans, 2000), and MgO's barriers on GaN are 2.3 eV for holes and 0.1 for electrons, against a measured 1.2 and 2.8 (Supardan and colleagues, 2019)."], "quench_ps": 15.0, "partly_crystallised": false, "density_g_cm3": 4.147, "optical_permittivity_zz": 2.934, "gap_ev": {"r2scan": 3.053, "hse06": 4.234, "dielectric_dependent_pbe0": 5.917, "dielectric_dependent_pbe0_with_vibrations": 5.637}, "cations": {"Ga": {"anions_around": 4.227, "median_bond_angstrom": 1.859}, "Ge": {"anions_around": 4.0, "median_bond_angstrom": 1.753}}, "largest_force_left_ev_angstrom": 0.025, "structure_from_learned_potential": {"lattice_angstrom": [[12.123, 0.0, 0.0], [0.0, 12.123, 0.0], [0.0, 0.0, 12.123]], "sites_fractional": [["O", 0.8768, 0.4517, 0.986], ["O", 0.0391, 0.4866, 0.8319], ["O", 0.0072, 0.4102, 0.587], ["O", 0.8971, 0.2784, 0.7662], ["Ga", 0.2167, 0.5379, 0.4932], ["O", 0.4951, 0.335, 0.2518], ["Ga", 0.489, 0.0833, 0.959], ["O", 0.0843, 0.5254, 0.175], ["Ga", 0.1905, 0.5378, 0.8742], ["O", 0.3592, 0.2475, 0.7001], ["O", 0.15, 0.7984, 0.4605], ["O", 0.3635, 0.5702, 0.453], ["Ge", 0.2916, 0.9214, 0.997], ["O", 0.0399, 0.1876, 0.5115], ["Ga", 0.0049, 0.3709, 0.7394], ["O", 0.3799, 0.0256, 0.0402], ["Ga", 0.545, 0.4689, 0.185], ["Ga", 0.1359, 0.7197, 0.3373], ["Ga", 0.4062, 0.0905, 0.6987], ["Ga", 0.5506, 0.7228, 0.1906], ["Ge", 0.7478, 0.7604, 0.889], ["O", 0.2655, 0.2698, 0.1441], ["Ge", 0.7691, 0.2221, 0.7915], ["Ge", 0.3789, 0.6908, 0.982], ["O", 0.4679, 0.0537, 0.57], ["Ga", 0.4104, 0.605, 0.5958], ["Ge", 0.8354, 0.2469, 0.2518], ["O", 0.918, 0.3581, 0.2077], ["Ga", 0.2282, 0.5033, 0.1196], ["O", 0.0149, 0.649, 0.9907], ["O", 0.5987, 0.9142, 0.425], ["Ge", 0.5766, 0.2401, 0.3337], ["O", 0.2571, 0.861, 0.1247], ["O", 0.1711, 0.9424, 0.9282], ["O", 0.2581, 0.6082, 0.0095], ["O", 0.0593, 0.7516, 0.2131], ["Ge", 0.4125, 0.3786, 0.7348], ["Ga", 0.3725, 0.5981, 0.3096], ["O", 0.5158, 0.7075, 0.6013], ["O", 0.3679, 0.8201, 0.9238], ["O", 0.133, 0.8692, 0.6642], ["O", 0.436, 0.4356, 0.0748], ["Ge", 0.7565, 0.6043, 0.1161], ["Ge", 0.252, 0.0772, 0.3727], ["O", 0.8921, 0.1377, 0.3243], ["O", 0.3141, 0.4493, 0.8294], ["O", 0.1001, 0.3324, 0.3279], ["O", 0.3172, 0.2052, 0.3668], ["O", 0.5195, 0.5896, 0.2744], ["O", 0.234, 0.3859, 0.4912], ["O", 0.6943, 0.7155, 0.1804], ["Ga", 0.4485, 0.4676, 0.9263], ["Ge", 0.3453, 0.8584, 0.2364], ["O", 0.5167, 0.2193, 0.0391], ["O", 0.296, 0.7326, 0.2995], ["O", 0.6282, 0.9035, 0.6562], ["O", 0.1212, 0.0839, 0.3086], ["O", 0.2988, 0.4729, 0.2519], ["O", 0.0371, 0.241, 0.0296], ["O", 0.2482, 0.6202, 0.6167], ["Ge", 0.7279, 0.955, 0.0567], ["Ge", 0.877, 0.4255, 0.5178], ["O", 0.7266, 0.2812, 0.9139], ["O", 0.7005, 0.0911, 0.5247], ["Ge", 0.121, 0.9214, 0.5239], ["O", 0.5111, 0.366, 0.8389], ["Ga", 0.2281, 0.2101, 0.7776], ["O", 0.4919, 0.0731, 0.8153], ["O", 0.4938, 0.8594, 0.2304], ["O", 0.1217, 0.5759, 0.3839], ["O", 0.5717, 0.2745, 0.4733], ["O", 0.8462, 0.8478, 0.8269], ["O", 0.6747, 0.8391, 0.9887], ["O", 0.6381, 0.0601, 0.0068], ["O", 0.8139, 0.5102, 0.6144], ["O", 0.9958, 0.9747, 0.4718], ["Ga", 0.1401, 0.9685, 0.7859], ["Ge", 0.0101, 0.1029, 0.4013], ["Ga", 0.5957, 0.9716, 0.2889], ["Ge", 0.0082, 0.6449, 0.1346], ["O", 0.6764, 0.4848, 0.1183], ["O", 0.424, 0.6914, 0.1183], ["O", 0.4487, 0.4653, 0.6311], ["Ga", 0.1167, 0.307, 0.5437], ["Ge", 0.689, 0.232, 0.5509], ["O", 0.1798, 0.4209, 0.0018], ["Ga", 0.6725, 0.2077, 0.0284], ["O", 0.134, 0.2971, 0.7027], ["O", 0.2507, 0.0659, 0.7351], ["Ga", 0.916, 0.3259, 0.0538], ["O", 0.223, 0.0245, 0.5065], ["O", 0.9018, 0.4825, 0.3919], ["O", 0.5458, 0.1143, 0.2781], ["Ga", 0.4136, 0.2859, 0.1229], ["Ge", 0.5953, 0.9901, 0.5459], ["O", 0.7665, 0.7291, 0.6026], ["Ga", 0.1333, 0.7064, 0.6805], ["O", 0.3366, 0.9757, 0.3168], ["O", 0.6461, 0.7175, 0.7982], ["Ge", 0.9288, 0.5613, 0.9098], ["O", 0.882, 0.5974, 0.1851], ["O", 0.2487, 0.2105, 0.9243], ["O", 0.8627, 0.6299, 0.7993], ["O", 0.6705, 0.257, 0.6903], ["Ge", 0.1746, 0.2766, 0.026], ["O", 0.8098, 0.2984, 0.5055], ["O", 0.7072, 0.2912, 0.2956], ["O", 0.7917, 0.6487, 0.9798], ["Ga", 0.0176, 0.4533, 0.3008], ["O", 0.7788, 0.0778, 0.7995], ["Ge", 0.6353, 0.7599, 0.6601], ["Ga", 0.2473, 0.3358, 0.3341], ["O", 0.0025, 0.6674, 0.6139], ["O", 0.8582, 0.9907, 0.0031], ["O", 0.1723, 0.6753, 0.8191], ["Ge", 0.8779, 0.9881, 0.8564], ["O", 0.002, 0.0251, 0.7982], ["O", 0.47, 0.6124, 0.9062], ["O", 0.7151, 0.9581, 0.1978], ["O", 0.8046, 0.219, 0.1079], ["Ge", 0.8682, 0.6405, 0.6527]]}, "structure_after_r2scan": {"lattice_angstrom": [[11.644, -0.258, -0.229], [-0.258, 12.15, 0.257], [-0.229, 0.257, 12.367]], "sites_fractional": [["O", 0.8748, 0.4511, 0.9811], ["O", 0.0476, 0.4873, 0.8209], ["O", 0.0117, 0.4227, 0.5732], ["O", 0.8864, 0.3034, 0.7602], ["Ga", 0.2139, 0.5335, 0.4954], ["O", 0.493, 0.3279, 0.2478], ["Ga", 0.4742, 0.084, 0.957], ["O", 0.1003, 0.5199, 0.1717], ["Ga", 0.2024, 0.5365, 0.8753], ["O", 0.3716, 0.256, 0.713], ["O", 0.1364, 0.7899, 0.4534], ["O", 0.3654, 0.5726, 0.4555], ["Ge", 0.2852, 0.9073, 0.9936], ["O", 0.0446, 0.1727, 0.5203], ["Ga", 0.0115, 0.3782, 0.7239], ["O", 0.3587, 0.0269, 0.0334], ["Ga", 0.5354, 0.4711, 0.1931], ["Ga", 0.1303, 0.7151, 0.3318], ["Ga", 0.4113, 0.0994, 0.6992], ["Ga", 0.5609, 0.7234, 0.2064], ["Ge", 0.7291, 0.7688, 0.8995], ["O", 0.2499, 0.2617, 0.1341], ["Ge", 0.7662, 0.2257, 0.7937], ["Ge", 0.3924, 0.6888, 0.9978], ["O", 0.4678, 0.0642, 0.5734], ["Ga", 0.4145, 0.607, 0.5953], ["Ge", 0.8365, 0.2542, 0.2555], ["O", 0.9353, 0.3491, 0.1966], ["Ga", 0.2444, 0.4839, 0.1149], ["O", 0.0229, 0.6419, 0.9791], ["O", 0.5971, 0.927, 0.4316], ["Ge", 0.5825, 0.2428, 0.3349], ["O", 0.2548, 0.8465, 0.1213], ["O", 0.1663, 0.9094, 0.9099], ["O", 0.2666, 0.6012, 0.0101], ["O", 0.0582, 0.742, 0.2018], ["Ge", 0.4308, 0.387, 0.7478], ["Ga", 0.3731, 0.5984, 0.3133], ["O", 0.5116, 0.7236, 0.5968], ["O", 0.3863, 0.8204, 0.9409], ["O", 0.1352, 0.8654, 0.6573], ["O", 0.4184, 0.4338, 0.0802], ["Ge", 0.7533, 0.6033, 0.1088], ["Ge", 0.2494, 0.0744, 0.3646], ["O", 0.8776, 0.1409, 0.3357], ["O", 0.3318, 0.4553, 0.8361], ["O", 0.096, 0.3338, 0.3583], ["O", 0.3205, 0.2044, 0.3609], ["O", 0.5278, 0.5839, 0.288], ["O", 0.2467, 0.3839, 0.5012], ["O", 0.7067, 0.7103, 0.1828], ["Ga", 0.4662, 0.4723, 0.9385], ["Ge", 0.3445, 0.8583, 0.2356], ["O", 0.5027, 0.2227, 0.0324], ["O", 0.2964, 0.7337, 0.3063], ["O", 0.632, 0.9154, 0.6607], ["O", 0.1082, 0.0875, 0.3109], ["O", 0.3046, 0.4643, 0.2599], ["O", 0.0177, 0.2325, 0.0095], ["O", 0.2493, 0.6145, 0.6152], ["Ge", 0.7241, 0.9577, 0.0609], ["Ge", 0.8731, 0.4398, 0.5053], ["O", 0.7483, 0.2671, 0.9259], ["O", 0.7062, 0.1033, 0.5321], ["Ge", 0.1172, 0.9104, 0.5162], ["O", 0.5355, 0.3803, 0.8534], ["Ga", 0.2262, 0.2119, 0.7701], ["O", 0.4962, 0.0754, 0.819], ["O", 0.4994, 0.8584, 0.2385], ["O", 0.1178, 0.5695, 0.3808], ["O", 0.5663, 0.2763, 0.4694], ["O", 0.8375, 0.8518, 0.8375], ["O", 0.6597, 0.8434, 0.9957], ["O", 0.6243, 0.0592, 0.0187], ["O", 0.8035, 0.5256, 0.5868], ["O", 0.9856, 0.9653, 0.4712], ["Ga", 0.1378, 0.9641, 0.7746], ["Ge", 0.0018, 0.0989, 0.4083], ["Ga", 0.6067, 0.9755, 0.293], ["Ge", 0.0185, 0.6333, 0.1207], ["O", 0.6594, 0.4867, 0.1103], ["O", 0.4245, 0.6847, 0.1374], ["O", 0.4671, 0.4754, 0.6432], ["Ga", 0.1067, 0.3085, 0.5281], ["Ge", 0.6838, 0.24, 0.5584], ["O", 0.1745, 0.4169, 0.995], ["Ga", 0.6607, 0.2072, 0.0325], ["O", 0.1334, 0.2993, 0.6905], ["O", 0.2498, 0.0704, 0.7289], ["Ga", 0.8979, 0.3154, 0.04], ["O", 0.2309, 0.0089, 0.4936], ["O", 0.8921, 0.4736, 0.3721], ["O", 0.5634, 0.1187, 0.274], ["Ga", 0.4044, 0.2775, 0.1245], ["Ge", 0.5957, 0.0001, 0.5489], ["O", 0.7684, 0.7427, 0.6117], ["Ga", 0.1436, 0.703, 0.681], ["O", 0.3295, 0.9837, 0.2943], ["O", 0.6324, 0.7254, 0.799], ["Ge", 0.9365, 0.5508, 0.8972], ["O", 0.8876, 0.5793, 0.169], ["O", 0.2375, 0.2102, 0.9152], ["O", 0.8543, 0.6122, 0.7929], ["O", 0.6556, 0.2565, 0.695], ["Ge", 0.1616, 0.2709, 0.0118], ["O", 0.811, 0.3073, 0.52], ["O", 0.7152, 0.3098, 0.3047], ["O", 0.7821, 0.6551, 0.9769], ["Ga", 0.02, 0.4521, 0.294], ["O", 0.7765, 0.0827, 0.7977], ["Ge", 0.6353, 0.7726, 0.6635], ["Ga", 0.2545, 0.339, 0.3535], ["O", 0.0042, 0.666, 0.6177], ["O", 0.8561, 0.9976, 0.0027], ["O", 0.1963, 0.6747, 0.8154], ["Ge", 0.8755, 0.992, 0.8592], ["O", 0.0026, 0.0279, 0.7967], ["O", 0.4987, 0.6177, 0.9415], ["O", 0.7212, 0.9516, 0.2005], ["O", 0.7891, 0.2175, 0.1217], ["Ge", 0.8638, 0.6418, 0.6524]]}, "run_times": ["r²SCAN and HSE06 on the channel's crystal in our DFT code (8 atoms): 8 s on 16 vCPUs (Intel Xeon).", "melt, quench and vibrations of the glass with PET-MAD, 6 runs (121 atoms): 2,580 to 3,208 s each on 4 vCPUs (AMD EPYC).", "r²SCAN relaxation of the glass in our DFT code, 6 runs (121 atoms): 182 to 1,149 s each on 16 vCPUs (AMD EPYC, Intel Xeon).", "levels of the glass in our DFT code, once with HSE06 and twice with dielectric-dependent PBE0, 6 runs (121 atoms): 630 to 1,525 s each on 16 vCPUs (AMD EPYC, Intel Xeon).", "melt and quench of the insulator on the channel with PET-MAD, 10 runs (290 atoms): 1,014 to 2,062 s each on 16 vCPUs (AMD EPYC, Intel Xeon).", "r²SCAN relaxation of the stack in our DFT code, 10 runs (386 atoms): 185 to 809 s each on 16 vCPUs (Intel Xeon)."]}